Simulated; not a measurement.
{"formula": "Ca3Mg2Fe(CO3)6", "space_group": "P-1", "property": "band gap and magnetic moments under pressure", "method": {"name": "r²SCAN+U (U = 2.5 eV on Fe), from cells of slightly less and more volume with the shape and atoms relaxed, at 0 K", "program": "dft", "known_error": "In our tests of r²SCAN on nine mostly stiff crystals without moments, the gap's dE/d ln V was on average 1.0 eV from the measured one and its dE/dP 7 meV per GPa, though a soft crystal's error per GPa can be many times that, and those tests say nothing of a magnet's slopes."}, "notes": ["The remaining notes are on the crystal's structure and ground state.", "In our tests on oxides, the gap in r²SCAN with a U missed measured ones by 0.5 eV on average, and was about as often too wide as too narrow.", "r²SCAN+U can choose the wrong magnetic order, or give one to a crystal that really has none."], "values": {"gap_slope_with_pressure_meV_per_GPa": -16.3, "gap_slope_with_log_volume_eV": 1.54, "least_direct_gap_slope_with_log_volume_eV": null, "log_moment_slope_with_log_volume": 0.01, "hydrostatic_bulk_modulus_GPa": 94.7}, "structure": {"cell": {"a": 4.819, "b": 6.019, "c": 12.374, "alpha": 100.4, "beta": 89.61, "gamma": 113.69}, "sites": [["Ca", "1a", 0, 0, 0], ["Ca", "2i", 0.345, 0.6661, 0.6697], ["Mg", "2i", 0.3316, 0.6682, 0.166], ["Fe", "1b", 0, 0, 0.5], ["C", "2i", 0.0127, 0.0151, 0.7496], ["C", "2i", 0.3234, 0.6466, 0.9192], ["C", "2i", 0.3368, 0.6867, 0.4134], ["O", "2i", 0.0678, 0.9089, 0.6574], ["O", "2i", 0.0721, 0.691, 0.4225], ["O", "2i", 0.1254, 0.5664, 0.8367], ["O", "2i", 0.2113, 0.0989, 0.8322], ["O", "2i", 0.2457, 0.9711, 0.2393], ["O", "2i", 0.2648, 0.7439, 0.0129], ["O", "2i", 0.4063, 0.5995, 0.3198], ["O", "2i", 0.4155, 0.3617, 0.0932], ["O", "2i", 0.4756, 0.2383, 0.5014]], "relaxed_in": "r²SCAN+U (U = 2.5 eV on Fe)", "starting_structure": "a calculated one from the Materials Project"}, "ground_state": {"method": "r²SCAN+U", "program": "dft", "energy_above_hull_meV_per_atom": 0, "band_gap_eV": 3.44, "magnetic_order": "antiferromagnetic"}, "notes_on_the_results": {"notes": ["With 2% less and more volume (steps of 0.02 in ln V), and the shape and atoms relaxed, in the same magnetic order, the pressure changes by +1.98 and −1.81 GPa, which is a bulk modulus of 94.7 GPa. Each 1% of volume changes a by 0.19%, b by 0.51% and c by 0.29%, and the angles too.", "The r²SCAN+U gap changes by −31 meV when squeezed and by +30 meV when stretched, so dE/d ln V is 1.54 eV and dE/dP is −16.3 meV per GPa.", "The least direct gap is given no slope, since the cell folds the bands of a smaller one.", "The integral of the spin density's size, which is 0.13 μB per atom, changes by −0.03% when squeezed and by +0.03% when stretched, so d ln m/d ln V is 0.01."]}, "run_times": {"this_property": ["r²SCAN+U relaxation in a fixed cell, 11 runs (60 atoms, 72 k-points, spin-polarised): from 3.3 min (4 steps) to 7.0 min (6 steps) on 16 vCPUs (AMD EPYC), summing to 59 min.", "r²SCAN+U single point with band energies, 3 runs (60 atoms, 72 k-points, spin-polarised): from 2.3 min (bands at 44 k-points) to 2.7 min (bands at 37 k-points) on 16 vCPUs, summing to 7.5 min.", "Together these used 18 vCPU-hours."]}}